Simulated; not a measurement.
{"formula": "BiPd6O8", "space_group": "Fm-3m", "property": "electric field gradients and quadrupole couplings", "method": {"name": "r²SCAN", "program": "dft", "known_error": "In our tests on 74 crystals, 83 quadrupole couplings of various elements lay typically 10% from the measured ones, and within 25% four times in five, though small ones can be far off."}, "notes": ["The gradients are for atoms at rest. Vzz is the tensor's principal value of largest size. A coupling is the size of eQVzz/h, for the isotope's tabulated quadrupole moment Q (Stone, IAEA, INDC(NDS)-0833, 2021).", "Spin–orbit coupling is left out, which can move the gradients at and beside Bi. In our tests it moved some heavy elements' by next to nothing, and Bi's in Bi₂Se₃ by over half."], "structure": {"cell": {"a": 9.642}, "sites": [["Bi", "4a", 0, 0, 0], ["Pd", "24d", 0, 0.25, 0.25], ["O", "32f", 0.1429, 0.1429, 0.1429]], "relaxed_in": "r²SCAN", "starting_structure": "a guess, made by putting other elements into another crystal's structure, and relaxing or resizing it with learned potentials"}, "values": {"sites": {"Bi": {"Vzz_1e21_V_per_m2": 0.0}, "Pd": {"Vzz_1e21_V_per_m2": null}, "O": {"Vzz_1e21_V_per_m2": -6.41, "asymmetry": 0.0, "Vzz_axis": "along ⟨111⟩", "isotope": "17O", "quadrupole_coupling_size_MHz": 3.97, "highest_NQR_line_MHz": 1.19}}}, "ground_state": {"method": "r²SCAN", "program": "dft", "energy_above_hull_meV_per_atom": 0, "magnetic_order": "none"}, "notes_on_the_results": {"notes": ["In 10²¹ V/m², Vzz comes out as −12.9 (asymmetry 0.09) at Pd. That isn't given as a value, since it's what is left of large parts that cancel, on which our codes have disagreed.", "Among the atoms of O, Vzz lies along 4 different directions.", "By Löwdin's projections, O's p orbital along the axis of Vzz holds 1.71 electrons, and the two across it 1.61 each on average. These counts move charge from anions to cations, so they compare only between sites with like neighbours, and to about 0.03 electron. In our tests an imbalance of under 0.2 electron followed the gradient poorly.", "The remaining notes are on the crystal's structure and ground state.", "The ground state's Fermi level lies about 0.2 eV above a gap of about 0.3 eV, with 1 electron between them for every 15 atoms."]}, "run_times": {"this_property": ["r²SCAN single point with electric field gradients, 2 runs (15 atoms): 15 s (432 k-points) and 20 s (1,024 k-points) on 4 vCPUs (AMD EPYC).", "r²SCAN single point (15 atoms, 432 k-points): 19 s on 4 vCPUs (AMD EPYC).", "Together these used 3.6 vCPU-minutes."]}}